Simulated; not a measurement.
{"formula": "Bi2In3O8", "space_group": "C2/m", "property": "magnetic ground state among collinear orders", "method": {"name": "r²SCAN", "program": "dft", "known_error": "On oxides and halides that come out as metals without a U in our tests, it told rightly whether a magnet has a net moment or is an antiferromagnet in 25 of 44, and gave moments to 32 of 38 that have no magnetic order. Its competing phases and elements may have used one too. Put on one zero, their energies agreed within 0.13 meV per atom in nine of ten, but about one magnetic run in fifty ended in another state."}, "notes": ["The moments are spins alone, and a site's is that within a sphere whose radius is about 0.4 of its atom's shortest bond.", "A label such as O1 counts that element's sites, in the structure's order.", "The values with spin–orbit coupling rest on a further run, with no atom moved and the spins started along c. All the others leave it out.", "This is the lowest state found from two collinear starts.", "Without a U, r²SCAN can turn an insulating oxide or halide with moments into a metal.", "r²SCAN can give a metal moments that are too large, or that the real one lacks, and can choose the wrong order."], "caution": "Some of these results are doubtful; see the notes after them.", "values": {"magnetic_order": "ferromagnetic", "kind_of_order_is_decided_in_this_method": false, "net_moment_μB_per_formula_unit": 0.71, "magnetisation_T": 0.044, "site_moments_μB": {"Bi": 0.03, "O1": 0.06, "O2": 0.05, "O3": 0.1}, "spin_polarisation_at_fermi_level_percent": -18, "with_spin_orbit": {"net_spin_moment_μB_per_formula_unit": 0.65}, "without_it_on_the_same_k_points": {"net_spin_moment_μB_per_formula_unit": 0.65}}, "structure": {"cell": {"a": 11.556, "b": 6.495, "c": 5.45, "beta": 112.24}, "sites": [["Bi", "4i", 0.2865, 0, 0.835], ["In", "2a", 0, 0, 0], ["In", "4h", 0, 0.259, 0.5], ["O", "4i", 0.1056, 0, 0.4276], ["O", "4i", 0.396, 0, 0.5878], ["O", "8j", 0.1193, 0.2273, 0.9176]], "relaxed_in": "r²SCAN", "starting_structure": "a calculated one from the Alexandria database"}, "ground_state": {"method": "r²SCAN", "program": "dft", "energy_above_hull_meV_per_atom": 101}, "notes_on_the_results": {"notes": ["The polarisation is averaged over about 0.1 eV, and is negative since it favours the minority spin.", "The magnetic order is undecided, since no order with opposed spins was tried. The values are for parallel spins.", "It isn't a half-metal: the majority spin has a gap of 2.57 eV, but the Fermi level lies 0.12 eV below it.", "By the formula's charges, its Bi has a partly filled s shell, so in the real crystal those ions may split into two valences, and have no moments. In our tests the lowest forms of BaBiO₃, SrBiO₃ and BiO₂ had two Bi sites and no moments."]}}